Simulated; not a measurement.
{"formula": "YCo2Ge2", "space_group": "P4/nmm", "property": "orbital make-up of the electronic states", "method": {"name": "r²SCAN, with Löwdin's projections of the states", "program": "our DFT code", "known_error": "In our tests on 61 crystals, our DFT code and VASP agreed within 0.05 eV on a centre and 1 point on a share nine times in ten, but another choice of orbitals often changes a share by 10 to 60% of itself, and typically moves a centre by 0.1 eV, or by 0.3 for an early metal's d and 0.7 for a metal's p."}, "notes": ["Our DFT code projects the states on free atoms' orbitals, made orthogonal by Löwdin's method, and our own script averages over energy, so counts and shares are approximate.", "A shell's centre is the mean energy of the middle 80% of its filled states, over all its element's atoms, and its marks are the means around their 10% and 90% points. Its count includes its share of the bonds, so a formally empty shell has one too.", "Energies are from the Fermi level, and states are counted down to −12 eV, or −17 for Y 4d, Ge 4s and Ge 4p. A shell may have gaps between its marks, so its centre is a mean and needn't be a level. Weight in a distant band can pull a mark far out, and the centre too.", "Densities of states are of both spins, and are converged to about 5%, except beside narrow peaks and in dips. Those at the Fermi level are averaged over about 0.1 eV, so beside a steep edge they take in its tail.", "The rest of the states lies in shells that aren't named, such as most elements' outer s, or in no orbital, as between the atoms. Most metals' empty p shells aren't projected on, so their neighbours' counts and shares take in part of that weight.", "The d shell of Y is wide enough to take in part of the neighbours' states, so its weight in the filled states and at the Fermi level can be too high.", "The remaining notes are on the crystal's structure and ground state.", "r²SCAN puts the magnetic metals Cr, Fe and Co too low in energy beside many of their compounds, so one that has been made can seem unstable, most of all where that element is among its competing phases.", "r²SCAN can give a metal moments that are too large, or that the real one lacks, and can choose the wrong order."], "caution": "The crystal's structure or ground state is in some doubt; see the notes after the results.", "structure": {"origin_choice": 2, "cell": {"a": 4.039, "c": 9.662}, "sites": [["Y", "2c", 0.25, 0.25, 0.254], ["Co", "2a", 0.75, 0.25, 0], ["Co", "2c", 0.25, 0.25, 0.6239], ["Ge", "2b", 0.75, 0.25, 0.5], ["Ge", "2c", 0.25, 0.25, 0.865]], "relaxed_in": "r²SCAN", "starting_structure": "a calculated one from the Alexandria database"}, "values": {"filled_shells": {"Y 4d": {"electrons_per_atom": 2.1, "centre_eV": -2.78, "lower_mark_eV": -8.3, "upper_mark_eV": -0.3}, "Co 3d": {"electrons_per_atom": 7.9, "centre_eV": -1.78, "lower_mark_eV": -3.6, "upper_mark_eV": -0.6}, "Ge 4s": {"electrons_per_atom": 1.4, "centre_eV": -9.14, "lower_mark_eV": -11.1, "upper_mark_eV": -4.8}, "Ge 4p": {"electrons_per_atom": 3.0, "centre_eV": -3.46, "lower_mark_eV": -6.3, "upper_mark_eV": -1.1}}, "states_at_the_fermi_level_per_eV_per_atom": 0.6, "mean_states_per_eV_per_atom_in_ranges_from_the_fermi_level": {"−1.5 to 0 eV": 1.33, "−0.3 to 0 eV": 0.77, "0 to 0.3 eV": 0.49, "0 to 1.5 eV": 0.5}, "shares_at_the_fermi_level_percent": {"Co 3d": 55, "Y 4d": 19, "Ge 4p": 19, "Ge 4s": 1, "the rest": 6}, "states_at_the_fermi_level_per_eV_per_atom_of_its_element": {"Y 4d": 0.59, "Co 3d": 0.82, "Ge 4s": 0.022, "Ge 4p": 0.28}}, "ground_state": {"method": "r²SCAN", "program": "our DFT code", "energy_above_hull_meV_per_atom": 73, "magnetic_order": "antiferromagnetic"}, "notes_on_the_results": {"notes": ["Within 1.5 eV of the Fermi level the density of states, per eV and atom and averaged over about 0.1 eV, is highest (2.70) at −1.20 eV. It stays above half of that from −1.48 to −0.83 eV. Within 1.5 eV of the Fermi level it is lowest (0.36) at +1.05 eV.", "The remaining notes are on the crystal's structure and ground state.", "The crystal lies 73 meV per atom above another structure of this formula, one from the Materials Project in space group I4/mmm.", "In its magnetic order, a distortion strains the crystal by up to 0.5%, which is averaged out in the structure that is given."]}, "run_times": {"this_property": ["Our DFT code, r²SCAN single point with density of states (20 atoms, 7×7×7 k-mesh, 12×12×12 k-mesh for the density of states, spin-polarised): 4.0 min on 16 vCPUs (AMD EPYC)."]}}